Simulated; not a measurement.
{"formula": "MnIr3", "space_group": "Pmmn", "property": "altermagnetism and spin splitting", "method": {"name": "r²SCAN", "program": "dft", "known_error": "Its classing of a given order agreed with a second analysis for all 137 antiferromagnets in our tests, so it is as sure as the calculated order and structure."}, "notes": ["The values leave out spin–orbit coupling.", "The remaining notes are on the crystal's structure and ground state.", "r²SCAN can give a metal moments that are too large, or that the real one lacks, and can choose the wrong order."], "caution": "The crystal's structure or ground state is in some doubt; see the notes after the results.", "values": {"is_altermagnet": false, "largest_spin_moment_within_a_sphere_μB": 3.4}, "structure": {"origin_choice": 2, "cell": {"a": 4.351, "b": 5.449, "c": 4.696}, "sites": [["Mn", "2a", 0.25, 0.25, 0.1649], ["Ir", "2b", 0.25, 0.75, 0.1635], ["Ir", "4e", 0.25, 0.5011, 0.6679]], "relaxed_in": "r²SCAN", "starting_structure": "a calculated one from the Alexandria database"}, "ground_state": {"method": "r²SCAN", "program": "dft", "energy_above_hull_meV_per_atom": 58, "magnetic_order": "antiferromagnetic"}, "notes_on_the_results": {"notes": ["In the calculated order, spins are parallel out to 4.35 Å, and opposed in all of the Mn–Mn pairs at 4.70 Å and in none at 5.45 Å. The real crystal's pattern can be another.", "It isn't an altermagnet, since a translation takes one spin's atoms to the other's, which makes the two spins' bands the same at every k-point. None of the orders that were searched is one.", "The remaining notes are on the crystal's structure and ground state.", "Another structure of this formula, one built by analogy with a form of FeIr₃, in space group I4/mmm, lies 42 meV per atom below the crystal."]}}